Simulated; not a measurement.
{"material": "Rh(001) on ZnF₂(110) (rutile structure)", "family": "metal films on oxides and halides", "design": {"metal": "Rh(001)", "substrate": "ZnF2(110)"}, "interface": "Rh(001) on ZnF₂(110) (rutile structure)", "metal_structure": "fcc", "model": "A clean film on a clean face, at 0 K. It is strained to a common cell with at least six of its atoms to a layer, and never to a smaller one or a multiple of that, even where the two lattices match, so it usually meets the face at many different sites. The work of adhesion is the work to part them, or twice the metal's surface energy if that is less. The contact angle follows from it by the Young–Dupré equation.", "method": "r²SCAN+rVV10 with PAW at 450 eV, in the DFT code. The learned potential PET-MAD searched for the face's reconstruction and the film's placing, and DFT relaxed the lowest that it found, with the ceramic's lower half held and the film's outer layers rigid. There is no dipole correction. Each material's crystal and surface energy, and an insulator's band edges, were calculated once beforehand, and aren't among this design's timed runs.", "check_against_measurements": {"summary": "The work of adhesion was compared with published wetting, mostly read at second hand (Harding 1970, Ogino 1973, Li 1992, Gladkikh 2015, and others). Nearly all is of liquid drops, whose works were divided by 0.78, the median ratio of the liquids' measured tensions to the calculated surface energies. On 46 pairs, changes were 0.73 J/m² off, against 0.84 for predicting none, but changes of substrate alone were no better than predicting none, and Fe, Co and Ni on silica came out about 1 J/m² too low. So the least change is supported only for a change of metal. A single contact angle, fitted to all pairs, does better, at 0.60. Pairs that reacted in the laboratory were left out, though some are allowed here, such as Ti on MgO. The angle was not scored, and the height and the barrier are unchecked. Three pairs that were found later, on Y₂O₃ and BaTiO₃, were missed by 0.4 to 0.6 J/m², and leave those figures nearly as they are. Only 16 of the listed crystals were compared, so the rest are unchecked, as are films of Sb, Bi and compounds.", "properties": {"work of adhesion": {"bar": "missed, with an error in a change of 0.73 J/m² where at most 0.45 was allowed, and 73% of signs right where 80% were needed", "least_change_taken_as_resolved": "0.8 J/m²"}}, "failed": {"a work of adhesion's change between two substrates": "an error in a change of 0.68 J/m², against a bar of 0.45 and 0.60 for predicting no change"}}, "work_of_adhesion_J_per_m2": 0.94, "work_to_part_J_per_m2": 0.94, "work_to_part_before_sides_relax_J_per_m2": 1.84, "work_to_part_by_PET_MAD_J_per_m2": 0.46, "given_back_as_sides_relax_J_per_m2": {"film": 0.02, "ceramic": 0.88}, "contact_angle_degrees": 134, "metal_surface_energy_J_per_m2": 3.08, "ceramic_surface_energy_mean_of_both_faces_J_per_m2": 0.74, "first_layer_above_highest_ceramic_atom_angstrom": 1.88, "first_layer_to_nearest_ceramic_atom": {"Rh–F": {"least_angstrom": 2.08, "mean_angstrom": 2.66, "film_atoms": 11, "film_atoms_near_the_least": 5, "near_means_within_angstrom": 0.35}, "Rh–Zn": {"least_angstrom": 2.64, "mean_angstrom": 3.25, "film_atoms": 11, "film_atoms_near_the_least": 4, "near_means_within_angstrom": 0.35}}, "in_the_top_angstrom_of_a_cell_of_the_bare_face": "1 F", "area_angstrom2": 82.6, "film_principal_strains": [0.0532, -0.0063], "angle_as_laid_between_film_shortest_in_plane_bond_and_face_shortest_repeat_degrees": 25.3, "k_mesh": [4, 2, 1], "electron_barrier_with_HSE06_edges_eV": 2.18, "ceramic_HSE06_gap_on_its_mesh_eV": 6.19, "barrier_range_over_the_middle_atoms_eV": 2.18, "barrier_definition": "The bulk's HSE06 conduction edge, lined up on the electrostatic potential at the slab's middle atoms, less the slab's r²SCAN+rVV10 Fermi level. The range is the span of those atoms' line-ups. That span is between single sites of a thin, relaxed slab, and isn't the mean's error. In 173 test designs the innermost atoms alone moved the mean by at most about 0.25 eV.", "bulk_HSE06_and_r2SCAN_edges_seconds_on_16_CPUs": 20, "crystals": ["ZnF₂ is indexed in P42/mnm, with a = 4.683 Å, c = 3.118 Å, as DFT relaxed it. It started from the Crystallography Open Database's entry 2103615, which PET-MAD relaxed first."], "structure_relaxed_by_PET_MAD": {"cell_angstrom": [[0.0, -6.237, 0.0], [13.245, -3.118, 0.0], [0.0, 0.0, 27.842]], "elements": ["F", "F", "F", "F", "F", "F", "F", "F", "F", "F", "F", "F", "Zn", "Zn", "Zn", "Zn", "Zn", "Zn", "Zn", "Zn", "F", "F", "F", "F", "F", "F", "F", "F", "F", "F", "F", "F", "F", "F", "F", "F", "Zn", "Zn", "Zn", "Zn", "Zn", "Zn", "Zn", "Zn", "F", "F", "F", "F", "F", "F", "F", "F", "F", "F", "F", "F", "F", "F", "F", "F", "Zn", "Zn", "Zn", "Zn", "Zn", "Zn", "Zn", "Zn", "F", "F", "F", "F", "Rh", "Rh", "Rh", "Rh", "Rh", "Rh", "Rh", "Rh", "Rh", "Rh", "Rh", "Rh", "Rh", "Rh", "Rh", "Rh", "Rh", "Rh", "Rh", "Rh", "Rh", "Rh", "Rh", "Rh", "Rh", "Rh", "Rh", "Rh", "Rh", "Rh", "Rh", "Rh", "Rh", "Rh", "Rh", "Rh", "Rh", "Rh", "Rh", "Rh", "Rh", "Rh", "Rh", "Rh"], "positions_angstrom": [[3.311, -6.24, 5.5], [3.311, -3.122, 5.5], [9.934, -6.24, 5.5], [9.934, -3.122, 5.5], [1.227, -4.679, 6.632], [1.227, -1.56, 6.632], [7.85, -4.679, 6.632], [7.85, -7.797, 6.632], [5.394, -4.679, 6.632], [5.394, -1.56, 6.632], [12.017, -4.679, 6.632], [12.017, -7.797, 6.632], [6.622, -6.238, 6.827], [6.622, -3.12, 6.827], [13.245, -6.238, 6.827], [13.245, -3.12, 6.827], [3.311, -4.68, 6.641], [3.311, -1.562, 6.641], [9.934, -4.68, 6.641], [9.934, -7.799, 6.641], [3.312, -6.238, 8.071], [3.312, -3.12, 8.071], [9.934, -6.238, 8.071], [9.934, -3.12, 8.071], [6.622, -6.237, 8.789], [6.622, -3.119, 8.789], [13.245, -6.237, 8.789], [13.245, -3.119, 8.789], [4.617, -4.678, 10.085], [4.617, -1.559, 10.085], [11.24, -4.678, 10.085], [11.24, -7.796, 10.085], [2.005, -4.678, 10.085], [2.005, -1.559, 10.085], [8.628, -4.678, 10.085], [8.628, -7.796, 10.085], [3.311, -6.237, 10.085], [3.311, -3.118, 10.085], [9.934, -6.237, 10.085], [9.934, -3.118, 10.085], [6.623, -4.678, 10.085], [6.623, -1.559, 10.085], [0.0, -1.559, 10.085], [0.0, -4.678, 10.085], [6.616, -6.238, 11.464], [6.622, -3.118, 11.457], [-0.003, -3.118, 11.463], [-0.004, -0.001, 11.458], [3.306, -6.238, 12.125], [3.32, -3.107, 12.124], [9.938, -6.236, 12.128], [9.94, -3.115, 12.127], [1.266, -4.68, 13.553], [1.271, -1.553, 13.565], [7.889, -4.679, 13.559], [7.887, -7.794, 13.566], [5.356, -4.669, 13.563], [5.355, -1.563, 13.574], [11.984, -4.673, 13.582], [11.979, -7.8, 13.571], [6.618, -6.233, 13.448], [6.628, -3.118, 13.44], [13.248, -6.235, 13.447], [13.251, -3.117, 13.442], [3.312, -4.67, 13.397], [3.314, -1.547, 13.422], [9.935, -4.664, 13.413], [9.932, -7.799, 13.418], [3.356, -6.213, 14.682], [3.265, -3.118, 14.667], [9.942, -6.229, 14.659], [9.909, -3.118, 14.702], [15.968, -12.539, 16.804], [14.76, -9.979, 16.822], [13.583, -13.684, 16.815], [19.635, -13.98, 16.806], [18.458, -11.434, 16.828], [17.248, -15.102, 16.806], [23.234, -15.374, 16.825], [21.981, -12.815, 16.799], [20.796, -16.508, 16.829], [25.677, -14.272, 16.816], [24.478, -17.948, 16.821], [15.401, -14.39, 18.602], [14.216, -11.853, 18.604], [12.991, -9.3, 18.618], [19.004, -15.815, 18.611], [17.813, -13.286, 18.591], [16.608, -10.715, 18.602], [22.628, -17.232, 18.607], [21.426, -14.672, 18.604], [20.234, -12.142, 18.608], [25.032, -16.108, 18.606], [23.832, -13.556, 18.598], [16.004, -12.556, 20.448], [14.8, -10.004, 20.448], [13.596, -13.69, 20.448], [19.616, -13.973, 20.448], [18.412, -11.422, 20.448], [17.208, -15.107, 20.448], [23.229, -15.39, 20.448], [22.025, -12.839, 20.448], [20.82, -16.524, 20.448], [25.637, -14.257, 20.448], [24.433, -17.942, 20.448], [15.402, -14.398, 22.342], [14.198, -11.847, 22.342], [12.994, -9.296, 22.342], [19.014, -15.816, 22.342], [17.81, -13.264, 22.342], [16.606, -10.713, 22.342], [22.627, -17.233, 22.342], [21.423, -14.682, 22.342], [20.218, -12.13, 22.342], [25.035, -16.099, 22.342], [23.831, -13.548, 22.342]]}, "structure_relaxed_by_DFT": {"cell_angstrom": [[0.0, -6.237, 0.0], [13.245, -3.118, 0.0], [0.0, 0.0, 27.842]], "elements": ["F", "F", "F", "F", "F", "F", "F", "F", "F", "F", "F", "F", "Zn", "Zn", "Zn", "Zn", "Zn", "Zn", "Zn", "Zn", "F", "F", "F", "F", "F", "F", "F", "F", "F", "F", "F", "F", "F", "F", "F", "F", "Zn", "Zn", "Zn", "Zn", "Zn", "Zn", "Zn", "Zn", "F", "F", "F", "F", "F", "F", "F", "F", "F", "F", "F", "F", "F", "F", "F", "F", "Zn", "Zn", "Zn", "Zn", "Zn", "Zn", "Zn", "Zn", "F", "F", "F", "F", "Rh", "Rh", "Rh", "Rh", "Rh", "Rh", "Rh", "Rh", "Rh", "Rh", "Rh", "Rh", "Rh", "Rh", "Rh", "Rh", "Rh", "Rh", "Rh", "Rh", "Rh", "Rh", "Rh", "Rh", "Rh", "Rh", "Rh", "Rh", "Rh", "Rh", "Rh", "Rh", "Rh", "Rh", "Rh", "Rh", "Rh", "Rh", "Rh", "Rh", "Rh", "Rh", "Rh", "Rh"], "positions_angstrom": [[3.311, -6.24, 5.5], [3.311, -3.122, 5.5], [9.934, -6.24, 5.5], [9.934, -3.122, 5.5], [1.227, -4.679, 6.632], [1.227, -1.56, 6.632], [7.85, -4.679, 6.632], [7.85, -7.797, 6.632], [5.394, -4.679, 6.632], [5.394, -1.56, 6.632], [12.017, -4.679, 6.632], [12.017, -7.797, 6.632], [6.622, -6.238, 6.827], [6.622, -3.12, 6.827], [13.245, -6.238, 6.827], [13.245, -3.12, 6.827], [3.311, -4.68, 6.641], [3.311, -1.562, 6.641], [9.934, -4.68, 6.641], [9.934, -7.799, 6.641], [3.312, -6.238, 8.071], [3.312, -3.12, 8.071], [9.934, -6.238, 8.071], [9.934, -3.12, 8.071], [6.622, -6.237, 8.789], [6.622, -3.119, 8.789], [13.245, -6.237, 8.789], [13.245, -3.119, 8.789], [4.617, -4.678, 10.085], [4.617, -1.559, 10.085], [11.24, -4.678, 10.085], [11.24, -7.796, 10.085], [2.005, -4.678, 10.085], [2.005, -1.559, 10.085], [8.628, -4.678, 10.085], [8.628, -7.796, 10.085], [3.311, -6.237, 10.085], [3.311, -3.118, 10.085], [9.934, -6.237, 10.085], [9.934, -3.118, 10.085], [6.623, -4.678, 10.085], [6.623, -1.559, 10.085], [0.0, -1.559, 10.085], [0.0, -4.678, 10.085], [6.615, -6.235, 11.341], [6.608, -3.112, 11.421], [0.0, -3.117, 11.351], [-0.003, 0.001, 11.417], [3.245, -6.235, 12.099], [3.357, -3.092, 12.095], [9.918, -6.222, 12.084], [9.916, -3.103, 12.11], [1.245, -4.647, 13.569], [1.251, -1.527, 13.648], [7.893, -4.626, 13.599], [7.866, -7.793, 13.596], [5.32, -4.677, 13.576], [5.315, -1.548, 13.685], [11.941, -4.639, 13.591], [11.91, -7.816, 13.612], [6.607, -6.193, 14.375], [6.584, -3.105, 13.382], [13.201, -6.204, 14.339], [13.224, -3.086, 13.374], [3.28, -4.663, 13.328], [3.286, -1.538, 13.356], [9.915, -4.653, 13.342], [9.882, -7.782, 13.341], [3.24, -6.206, 14.656], [3.303, -3.108, 14.623], [9.907, -6.215, 14.584], [9.904, -3.089, 14.746], [15.919, -12.628, 16.635], [14.715, -10.072, 16.626], [13.539, -13.724, 16.623], [19.587, -14.075, 16.623], [18.412, -11.495, 16.633], [17.215, -15.175, 16.63], [23.189, -15.458, 16.657], [21.925, -12.907, 16.604], [20.743, -16.554, 16.648], [25.63, -14.372, 16.631], [24.447, -18.016, 16.608], [15.365, -14.473, 18.411], [14.172, -11.914, 18.426], [12.946, -9.366, 18.423], [18.958, -15.889, 18.435], [17.764, -13.339, 18.406], [16.566, -10.785, 18.428], [22.584, -17.315, 18.418], [21.391, -14.734, 18.42], [20.192, -12.212, 18.422], [24.984, -16.191, 18.419], [23.794, -13.613, 18.412], [15.963, -12.627, 20.269], [14.759, -10.075, 20.269], [13.555, -13.761, 20.269], [19.575, -14.044, 20.269], [18.371, -11.493, 20.269], [17.167, -15.178, 20.269], [23.188, -15.462, 20.269], [21.984, -12.91, 20.269], [20.779, -16.596, 20.269], [25.596, -14.328, 20.269], [24.392, -18.013, 20.269], [15.361, -14.47, 22.163], [14.157, -11.918, 22.163], [12.953, -9.367, 22.163], [18.973, -15.887, 22.163], [17.769, -13.336, 22.163], [16.565, -10.784, 22.163], [22.586, -17.304, 22.163], [21.382, -14.753, 22.163], [20.177, -12.202, 22.163], [24.994, -16.17, 22.163], [23.79, -13.619, 22.163]]}, "run_times": ["search of a film's placings with PET-MAD (116 atoms): 70 s on 16 vCPUs (AMD EPYC).", "r²SCAN+rVV10 relaxation of a slab, 5 runs (44 to 116 atoms): 25 to 1,017 s each on 16 vCPUs (AMD EPYC, Intel Xeon).", "r²SCAN+rVV10 levels of a slab (116 atoms): 69 s on 16 vCPUs (AMD EPYC)."]}